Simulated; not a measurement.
{"formula": "Ca2Ir2Zn3In", "space_group": "Cm", "property": "electric field gradients and quadrupole couplings", "method": {"name": "r²SCAN", "program": "dft", "known_error": "These runs use's own PAW data, which differ from the ground state's."}, "notes": ["The gradients are for atoms at rest. Vzz is the tensor's principal value of largest size. A coupling is the size of eQVzz/h, for the isotope's tabulated quadrupole moment Q (Stone, IAEA, INDC(NDS)-0833, 2021). A site's number counts its element's sites in the structure's order.", "Spin–orbit coupling is left out, which can move the gradients at and beside Ir and In. In our tests it moved some heavy elements' by next to nothing, and Bi's in Bi₂Se₃ by over half."], "caution": "Some of these results are doubtful; see the notes after them.", "structure": {"cell": {"a": 10.383, "b": 4.198, "c": 7.286, "beta": 90.26}, "sites": [["Ca", "2a", 0, 0, 0], ["Ca", "2a", 0.1309, 0, 0.5205], ["Ir", "2a", 0.2786, 0, 0.0107], ["Ir", "2a", 0.8442, 0, 0.5271], ["Zn", "2a", 0.4013, 0, 0.7121], ["Zn", "2a", 0.7207, 0, 0.8292], ["Zn", "2a", 0.7189, 0, 0.2073], ["In", "2a", 0.4231, 0, 0.3194]], "relaxed_in": "r²SCAN", "starting_structure": "a calculated one from the Open Quantum Materials Database"}, "values": {"sites": {"Ca1": {"Vzz_1e21_V_per_m2": -3.38, "asymmetry": 0.95, "isotope": "43Ca", "quadrupole_coupling_size_MHz": 3.33, "highest_NQR_line_MHz": 0.645}, "Ca2": {"Vzz_1e21_V_per_m2": 3.33, "asymmetry": 0.94, "isotope": "43Ca", "quadrupole_coupling_size_MHz": 3.29, "highest_NQR_line_MHz": 0.637}, "Ir1": {"Vzz_1e21_V_per_m2": 2.99, "asymmetry": 0.38, "Vzz_axis": "at 36° to its shortest bond (to Zn)", "isotope": "191Ir", "quadrupole_coupling_size_MHz": 59.0, "highest_NQR_line_MHz": 30.2}, "Ir2": {"Vzz_1e21_V_per_m2": -2.45, "asymmetry": 0.68, "Vzz_axis": "at 22° to its shortest bond (to Zn)", "isotope": "191Ir", "quadrupole_coupling_size_MHz": 48.3, "highest_NQR_line_MHz": 25.9}, "Zn1": {"Vzz_1e21_V_per_m2": 5.49, "asymmetry": 0.1, "isotope": "67Zn", "quadrupole_coupling_size_MHz": 16.2, "highest_NQR_line_MHz": 4.85}, "Zn2": {"Vzz_1e21_V_per_m2": 5.45, "asymmetry": 0.11, "isotope": "67Zn", "quadrupole_coupling_size_MHz": 16.1, "highest_NQR_line_MHz": 4.81}, "Zn3": {"Vzz_1e21_V_per_m2": 3.96, "asymmetry": 0.35, "isotope": "67Zn", "quadrupole_coupling_size_MHz": 11.7, "highest_NQR_line_MHz": 3.42}, "In": {"Vzz_1e21_V_per_m2": 6.47, "asymmetry": 0.82, "isotope": "115In", "quadrupole_coupling_size_MHz": 121, "highest_NQR_line_MHz": 19.0}}}, "ground_state": {"method": "r²SCAN", "program": "dft", "energy_above_hull_meV_per_atom": 68, "magnetic_order": "none"}, "notes_on_the_results": {"notes": ["At Ir2, a coarser mesh of k-points changes the gradient by 7%.", "By Löwdin's projections in the DFT code, Ir1's d orbitals hold 8.56 electrons, and dxy + dx²−y² − (dxz + dyz)/2 − dz² is −0.04, with z along the axis of Vzz; Ir2's d orbitals hold 8.50 electrons, and dxy + dx²−y² − (dxz + dyz)/2 − dz² is +0.05, with z along the axis of Vzz. These counts move charge from anions to cations, so they compare only between sites with like neighbours, and to about 0.03 electron. A positive imbalance makes Vzz more positive, but uneven p orbitals, which aren't counted, often outweigh it.", "The gradient at Ir1 and Ir2 is less sure than the known error says.", "At Ca1, Ca2, Zn1, Zn2, Zn3 and In, a coarser mesh of k-points may change the gradient by up to a quarter, or by 0.04 × 10²¹ V/m² where it is small.", "Where the asymmetry is near 1, Vzz's sign and axis say little."]}, "run_times": {"this_property": ["r²SCAN single point with electric field gradients (8 atoms, 2,520 k-points): 49 s on 16 vCPUs (Intel Xeon).", "r²SCAN single point with electric field gradients on a coarser k-mesh as a check (8 atoms, 1,296 k-points): 53 s on 4 vCPUs (Intel Xeon).", "r²SCAN single point (8 atoms, 576 k-points): 22 s on 16 vCPUs (AMD EPYC).", "Together these used 22 vCPU-minutes."]}}